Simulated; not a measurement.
{"formula": "SrAs3", "space_group": "C2/m", "property": "surface energy and work function", "of": {"face": "(1 1 -1)", "terminations": ["As, with As at 0.66 Å and As at 1.26 Å beneath it as cut", "Sr, with As at 0.32 Å beneath it as cut"]}, "method": {"name": "r²SCAN+rVV10 on a slab", "program": "dft", "known_error": "In our r²SCAN tests, work functions were 0.2 eV too low on average and up to 0.7 (37 faces of 16 crystals), and five elements' mean surface energies within 21% of measurement; compounds' are untested."}, "notes": ["The surface stress is rough: in our test on one face of a metal, it went from 0.8 to 1.9 N/m with the mesh and the thickness.", "The cut breaks 16.0 Sr–As (3.12 to 3.51 Å) and 2.3 As–As (2.45 Å) bonds per nm², besides 2.3 Sr–As (3.61 Å) contacts, for the two new faces together.", "The slab's two sides differ, so its energy and stress are their means, and any pair of numbers is in the order of the terminations.", "The slab is bare and stoichiometric. A learned potential (PET-OMat) chose its cut and starting positions, from which r²SCAN+rVV10 relaxed it, with its middle held. A reconstruction may have been missed, and no other thickness was tried."], "caution": "Some of these results are doubtful; see the notes after them.", "values": {"mean_surface_energy_J_per_m2": 0.77, "work_function_eV": null, "mean_tensile_surface_stress_averaged_over_directions_N_per_m": 0.8, "outer_atoms_move_out_from_slab_middle_A": [{"As": -0.17}, {"Sr": -0.29}]}, "structure": {"cell": {"a": 9.61, "b": 7.674, "c": 5.88, "beta": 112.77}, "sites": [["Sr", "4i", 0.1634, 0, 0.3344], ["As", "4i", 0.4962, 0, 0.7873], ["As", "8j", 0.1387, 0.2324, 0.8059]], "relaxed_in": "r²SCAN+rVV10", "starting_structure": "a calculated one from the Materials Project", "slab": {"atoms": 24, "thickness_A": 13.7, "surface_cell": {"a": 6.15, "b": 7.11, "gamma": 93.4}}}, "ground_state": {"method": "r²SCAN+rVV10", "program": "dft", "energy_above_hull_meV_per_atom": 0, "magnetic_order": "none"}, "notes_on_the_results": {"notes": ["The crystal has next to no gap, but the slab has one of 0.27 eV, and its Fermi level is taken at the middle of that. So its levels are unreliable, and aren't given as values.", "Another cut of this face gives 0.81 J/m², as the mean of its two sides.", "Another cut of this face gives 0.86 J/m²."]}, "run_times": {"this_property": ["The learned potential PET-OMat, first guess at the structure, which DFT may not use (8 atoms): 10 s on 4 vCPUs (Intel Xeon).", "The learned potential PET-OMat, screening and relaxations of candidate slabs, 3 runs (at most 112 atoms): from 48 s (1 face) to 3.9 min (12 faces) on 16 vCPUs (AMD EPYC), summing to 5.8 min.", "r²SCAN+rVV10 relaxation in a fixed cell, 6 runs (cell with vacuum): from 44 s (24 atoms, 36 k-points, 7 steps) to 3.5 min (48 atoms, 18 k-points, 7 steps) on 16 vCPUs (AMD EPYC), summing to 11 min.", "r²SCAN+rVV10 single point, 10 runs: from 14 s (8 atoms, 972 k-points) to 2.1 min (24 atoms, 90 k-points, cell with vacuum) on 16 vCPUs (AMD EPYC), summing to 11 min.", "r²SCAN+rVV10 single point with band energies, 2 runs (24 atoms, cell with vacuum): 2.4 min (72 k-points, bands at 20 k-points) and 2.8 min (90 k-points, bands at 29 k-points) on 16 vCPUs (AMD EPYC).", "Together these used 8.9 vCPU-hours.", "These runs were for 6 cuts of its faces together."]}}